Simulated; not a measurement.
{"formula": "TaFeNi14", "space_group": "P4/mmm", "property": "relaxed structure and formation energy", "method": {"name": "r²SCAN", "program": "dft", "known_error": "On magnetic metals in our tests, it missed measured formation enthalpies by 0.08 eV per atom and volumes by 2% on average. Its competing phases and elements may have used any of our builds. Put on one zero, their energies agreed within 0.13 meV per atom in nine of ten, but about one magnetic run in fifty ended in another state."}, "notes": ["A learned potential took the relaxation's first steps, and DFT finished it. No distortion of lower symmetry was looked for, except any that an order of spins or orbitals brings, so the crystal may be unstable against one.", "The values with spin–orbit coupling rest on a further run, with no atom moved and the spins started along c. All the others leave it out.", "The hull is built from a list of measured and predicted phases of these elements, in the same method. Most of those were relaxed by a learned potential and then loosely by DFT, which in a few left the potential's cell as it was.", "In our tests the cohesive energies of 22 transition metals missed by 0.4 eV per atom on average, and a compound carries its elements' errors in proportion.", "The states at the Fermi level are averaged over about 0.1 eV.", "A label such as Ni1 counts that element's sites, in the structure's order.", "The formation energy is relative to bcc Ta, ferromagnetic bcc Fe and ferromagnetic fcc Ni.", "Our list of phases has no other structure of this formula, so none was compared.", "r²SCAN puts the magnetic metals Cr, Fe and Co too low in energy beside many of their compounds, so one that has been made can seem unstable, most of all where that element is among its competing phases. In our tests, the formation energies of CoSb, Co₂P, Zr₂Co, HfCo₂, FeGe, FeSi and Cr₃Si lay about 0.1 to 0.2 eV per atom above measured ones, but those of Pt's alloys with Cr or Fe (CrPt₃, FePt, FePt₃ and Fe₃Pt) lay about as far below.", "r²SCAN can give a metal moments that are too large, or that the real one lacks, and can choose the wrong order."], "values": {"formation_energy_eV_per_atom": -0.071, "energy_above_hull_meV_per_atom": 48, "cohesive_energy_eV_per_atom": 4.93, "band_gap_eV": 0.0, "states_at_fermi_level_per_eV_per_atom": 1.14, "unenhanced_sommerfeld_coefficient_mJ_per_K2_per_mol_of_atoms": 2.69, "density_g_per_cm3": 9.97, "volume_Å3_per_atom": 11.02, "magnetic_order": "ferromagnetic", "kind_of_order_is_decided_in_this_method": true, "net_moment_μB_per_formula_unit": 10.86, "formation_energy_with_spin_orbit_eV_per_atom": -0.073, "band_gap_with_spin_orbit_eV": 0.0, "states_at_fermi_level_with_spin_orbit_per_eV_per_atom": 1.12, "dimensions_of_bonding": 3, "is_polar": false, "nearest_neighbours_Å": {"Ni–Ni": 2.45, "Fe–Ni": 2.5, "Ta–Ni": 2.5}, "neighbours": {"Ta": "12 Ni (4 at 2.50 and 8 at 2.54 Å) [cuboctahedron]", "Fe": "12 Ni (4 at 2.50 and 8 at 2.51 Å) [cuboctahedron]", "Ni1, Ni2 and Ni3": "12 Ni at 2.45 to 2.50 Å [cuboctahedron]", "Ni4": "2 Ta at 2.50 Å, 2 Fe at 2.50 Å and 8 Ni at 2.52 Å [cuboctahedron]", "Ni5": "10 Ni at 2.45 to 2.54 Å, 1 Fe at 2.51 Å and 1 Ta at 2.54 Å [cuboctahedron]"}, "shortest_distances_of_other_pairs_Å": {"Ta–Fe": 3.54}, "lowest_mixture_of_other_formulas": [{"formula": "FeNi8", "space_group": "I4/mmm", "share_of_atoms": 0.562, "formation_energy_eV_per_atom": -0.06, "structure_is_from": "Alexandria"}, {"formula": "TaNi3", "space_group": "I4/mmm", "share_of_atoms": 0.25, "formation_energy_eV_per_atom": -0.341, "structure_is_from": "the Materials Project"}, {"formula": "Ni", "share_of_atoms": 0.188}], "energy_above_that_mixture_meV_per_atom": 48}, "structure": {"cell": {"a": 5.008, "c": 7.028}, "sites": [["Ta", "1a", 0, 0, 0], ["Fe", "1c", 0.5, 0.5, 0], ["Ni", "1b", 0, 0, 0.5], ["Ni", "1d", 0.5, 0.5, 0.5], ["Ni", "2e", 0, 0.5, 0.5], ["Ni", "2f", 0, 0.5, 0], ["Ni", "8r", 0.2531, 0.2531, 0.2556]], "relaxed_in": "r²SCAN", "before_relaxation": {"source": "a calculated one from the Alexandria database", "space_group": "P4/mmm", "cell": {"a": 5.06, "c": 7.084}, "sites": [["Ta", "1a", 0, 0, 0], ["Fe", "1c", 0.5, 0.5, 0], ["Ni", "1b", 0, 0, 0.5], ["Ni", "1d", 0.5, 0.5, 0.5], ["Ni", "2e", 0, 0.5, 0.5], ["Ni", "2f", 0, 0.5, 0], ["Ni", "8r", 0.2533, 0.2533, 0.2543]]}}, "run_times": {"relaxation_and_ground_state": ["The learned potential PET-OMat, first guess at the structure, which DFT may not use (16 atoms): 13 s on 4 vCPUs (AMD EPYC).", "r²SCAN single point, 8 runs (16 atoms): from 7 s (245 k-points, light settings) to 21 s (64 k-points, spin-polarised) on 4 vCPUs (AMD EPYC), summing to 1.9 min.", "r²SCAN single point, 4 runs (spin-polarised): from 21 s (16 atoms, 1,210 k-points) to 2.6 min (32 atoms, 96 k-points, light settings) on 16 vCPUs, summing to 4.2 min.", "r²SCAN relaxation, 2 runs (spin-polarised): 25 s (16 atoms, 216 k-points, 5 steps) and 84 s (32 atoms, 128 k-points, 4 steps) on 16 vCPUs.", "r²SCAN single point, 4 runs (spin-polarised, light settings): from 25 s (32 atoms, 96 k-points) to 2.4 min (64 atoms, 50 k-points) on 16 vCPUs, summing to 4.8 min.", "r²SCAN single point with band energies (16 atoms, 1,210 k-points, bands at 144 k-points, spin-polarised): 63 s on 16 vCPUs (Intel Xeon).", "r²SCAN single point with density of states (16 atoms, 108 k-points, 864-point k-mesh for the density of states, spin-polarised): 35 s on 16 vCPUs (AMD EPYC).", "r²SCAN+SOC single point with density of states (16 atoms, 108 k-points, 864-point k-mesh for the density of states): 1.8 min on 16 vCPUs (Intel Xeon).", "Together these used 4.0 vCPU-hours."]}}